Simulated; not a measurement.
{"material": "amorphous Ti₀.₇Ge₀.₃O₂ on InGaP₂", "family": "amorphous insulators on silicon, germanium and other cubic channels", "design": {"channel": "InGaP2", "host": "Ti", "guest": "Ge", "share": 0.3, "nitrogen": 0}, "what": "one cell of amorphous Ti₀.₇Ge₀.₃O₂", "formula": "Ti25Ge11O72", "method": "Quenched from the melt with the learned potential PET-MAD, which also gave the vibrations, and relaxed with its cell in r²SCAN (our DFT code). The gap with vibrations is from one snapshot, so its difference from the gap at rest is noisy. A gap is at Γ. It passes over one filled level for every 20 anions, and up to as many empty ones that are spread over fewer than ten atoms. The number of empty levels that are passed over is 1 in r²SCAN, 0 in HSE06, and in dielectric-dependent PBE0 0 at rest and 4 in the snapshot. So those four gaps may not all end on the same level. With no empty level passed over in each, and the same filled ones, the gaps would be 3.70, 4.94, 6.18 and 5.89 eV. Our DFT code is version 0.2.0, and VASP is version 6.6.1, in our patched build r10. PET-MAD gives forces in two ways, as the gradient of its energy and by a quicker direct prediction, which needn't agree with it. This cell was quenched with the gradient, and the glasses in the method's own check against measurements with the direct forces. The optical permittivity is from r²SCAN in VASP.", "check_against_measurements": {"summary": "This method failed its check, against internal photoemission from one group on 12 channels and photoemission from seven groups on silicon. Between channels, a change in the insulator's conduction edge over the channel's valence edge was 0.68 eV off (root mean square), where 0.5 was allowed and predicting no change gives 0.70. A change of insulator was 0.69 eV off for electrons, against 0.64, and 0.87 for holes, against 0.92. Without silica, both were about twice as far off as predicting no change. Against internal photoemission, the conduction edges of insulators other than silica lay 0.5 eV too low on silicon, on average, and 0.5 eV too high on germanium. Barriers for holes were 0.7 eV too high on average, and Al₂O₃'s and HfO₂'s on silicon 0.9 to 2.3 eV too high. Nine of the alloy channels weren't compared, SiGe among them. The channel's gap, which the barrier for electrons subtracts, is unchecked, as are the density, the permittivity and the bonds.", "properties": {}}, "caveats": ["By our own rule, a cell is partly crystallised if its cations' strongest Bragg peak is over half a perfect crystal's. Glassy ones have 0.15 to 0.4 of it, and some lie between.", "The hybrid's gaps of these glasses can miss those of real films by about 2 eV either way. Silica's is 9.9 eV against a measured 8.9 (Afanas'ev and Stesmans, 2000)."], "quench_ps": 14.4, "partly_crystallised": false, "density_g_cm3": 3.076, "optical_permittivity_zz": 3.375, "gap_ev": {"r2scan": 3.768, "hse06": 4.944, "dielectric_dependent_pbe0": 6.176, "dielectric_dependent_pbe0_with_vibrations": 6.187}, "cations": {"Ge": {"anions_around": 4.091, "median_bond_angstrom": 1.749}, "Ti": {"anions_around": 4.72, "median_bond_angstrom": 1.838}}, "largest_force_left_ev_angstrom": 0.031, "structure_from_learned_potential": {"lattice_angstrom": [[11.959, 0.0, 0.0], [0.0, 11.959, 0.0], [0.0, 0.0, 11.959]], "sites_fractional": [["O", 0.2581, 0.1074, 0.0258], ["O", 0.5714, 0.4113, 0.0815], ["O", 0.4376, 0.4712, 0.259], ["O", 0.9229, 0.6025, 0.8427], ["O", 0.1082, 0.8352, 0.206], ["O", 0.1143, 0.6421, 0.9981], ["Ti", 0.2353, 0.4277, 0.5119], ["Ti", 0.8531, 0.6316, 0.2433], ["Ti", 0.6351, 0.7172, 0.3994], ["O", 0.821, 0.3839, 0.072], ["Ti", 0.2085, 0.7684, 0.9293], ["O", 0.505, 0.8412, 0.7399], ["O", 0.6197, 0.036, 0.7483], ["Ti", 0.9428, 0.4958, 0.4896], ["Ti", 0.9688, 0.884, 0.1907], ["O", 0.1246, 0.1387, 0.529], ["Ge", 0.8745, 0.4673, 0.8165], ["O", 0.0402, 0.0106, 0.0923], ["O", 0.8796, 0.4253, 0.6736], ["O", 0.3565, 0.7804, 0.5369], ["Ge", 0.4181, 0.6481, 0.5533], ["Ge", 0.4518, 0.7183, 0.8035], ["Ti", 0.6251, 0.0407, 0.1159], ["O", 0.6388, 0.9659, 0.9643], ["O", 0.3061, 0.7008, 0.8423], ["O", 0.2871, 0.7692, 0.0724], ["Ti", 0.6993, 0.6329, 0.8516], ["O", 0.2486, 0.1326, 0.7222], ["O", 0.707, 0.6467, 0.2798], ["O", 0.1963, 0.5933, 0.2141], ["Ge", 0.8113, 0.716, 0.6124], ["O", 0.3572, 0.2654, 0.1869], ["O", 0.9107, 0.6196, 0.5652], ["O", 0.2049, 0.9379, 0.4597], ["Ti", 0.0885, 0.1207, 0.6762], ["O", 0.7652, 0.9496, 0.1277], ["Ge", 0.4356, 0.7789, 0.0696], ["O", 0.9292, 0.8259, 0.044], ["O", 0.4641, 0.8221, 0.9343], ["Ge", 0.2151, 0.7996, 0.5062], ["O", 0.9808, 0.2044, 0.0598], ["O", 0.7311, 0.361, 0.2776], ["O", 0.4799, 0.0925, 0.0873], ["Ti", 0.9637, 0.3543, 0.0367], ["Ti", 0.4556, 0.9091, 0.2904], ["Ge", 0.1804, 0.5365, 0.0823], ["Ge", 0.8542, 0.2877, 0.6241], ["O", 0.7707, 0.7478, 0.9318], ["O", 0.9158, 0.5329, 0.3468], ["O", 0.8882, 0.8171, 0.6811], ["Ti", 0.0225, 0.1238, 0.2162], ["O", 0.5069, 0.881, 0.1478], ["Ti", 0.4521, 0.5045, 0.1127], ["Ti", 0.5282, 0.9536, 0.844], ["O", 0.5535, 0.636, 0.8777], ["O", 0.0579, 0.7838, 0.8602], ["O", 0.7375, 0.4823, 0.8633], ["O", 0.5294, 0.254, 0.3589], ["O", 0.0558, 0.9771, 0.6837], ["O", 0.3149, 0.4947, 0.0411], ["O", 0.7214, 0.2402, 0.6446], ["O", 0.6861, 0.1808, 0.1145], ["Ti", 0.4066, 0.3325, 0.3099], ["Ge", 0.3376, 0.2051, 0.6282], ["O", 0.7428, 0.7615, 0.4946], ["O", 0.9581, 0.3702, 0.8863], ["O", 0.0844, 0.459, 0.5092], ["O", 0.2749, 0.3376, 0.6269], ["O", 0.227, 0.9161, 0.892], ["O", 0.5363, 0.6275, 0.4701], ["O", 0.8668, 0.3417, 0.4811], ["Ge", 0.6093, 0.1333, 0.3812], ["Ti", 0.7857, 0.9014, 0.988], ["O", 0.5569, 0.8422, 0.3809], ["O", 0.9537, 0.0104, 0.2823], ["O", 0.9022, 0.7681, 0.2689], ["O", 0.3554, 0.0335, 0.2854], ["O", 0.5881, 0.0349, 0.2751], ["O", 0.1669, 0.7178, 0.3972], ["O", 0.7147, 0.6586, 0.704], ["Ti", 0.2596, 0.0605, 0.8812], ["O", 0.8729, 0.0087, 0.9173], ["O", 0.5822, 0.077, 0.5124], ["Ti", 0.9966, 0.0788, 0.9659], ["O", 0.9574, 0.2024, 0.6736], ["Ti", 0.9515, 0.6873, 0.974], ["O", 0.1572, 0.13, 0.283], ["O", 0.4737, 0.2169, 0.6766], ["O", 0.317, 0.5513, 0.5111], ["O", 0.0862, 0.4258, 0.0871], ["O", 0.4902, 0.65, 0.1092], ["Ti", 0.6919, 0.3334, 0.1313], ["Ti", 0.2145, 0.739, 0.2542], ["Ti", 0.2205, 0.0813, 0.4215], ["Ti", 0.6025, 0.1416, 0.6476], ["O", 0.4103, 0.0451, 0.8543], ["Ge", 0.8261, 0.2766, 0.3489], ["O", 0.3415, 0.1416, 0.4961], ["O", 0.3531, 0.7974, 0.2853], ["O", 0.1327, 0.7675, 0.6226], ["O", 0.9013, 0.6083, 0.0928], ["O", 0.0964, 0.1104, 0.8564], ["O", 0.7538, 0.1594, 0.3933], ["Ti", 0.3483, 0.1188, 0.1496], ["O", 0.9463, 0.2492, 0.2758], ["Ti", 0.0338, 0.832, 0.7159], ["O", 0.4489, 0.6208, 0.6905], ["O", 0.2815, 0.3481, 0.3942]]}, "structure_after_r2scan": {"lattice_angstrom": [[11.718, 0.173, 0.008], [0.173, 12.21, 0.057], [0.008, 0.057, 11.878]], "sites_fractional": [["O", 0.2525, 0.1042, 0.0281], ["O", 0.5729, 0.4107, 0.0723], ["O", 0.4393, 0.4664, 0.2559], ["O", 0.9168, 0.6019, 0.8415], ["O", 0.1024, 0.8402, 0.2103], ["O", 0.1123, 0.6435, 0.9954], ["Ti", 0.2379, 0.4253, 0.5162], ["Ti", 0.8506, 0.6393, 0.2452], ["Ti", 0.6317, 0.7154, 0.3976], ["O", 0.8241, 0.3846, 0.0651], ["Ti", 0.2046, 0.7701, 0.9305], ["O", 0.5085, 0.8419, 0.7412], ["O", 0.6265, 0.0332, 0.7525], ["Ti", 0.9396, 0.4974, 0.4947], ["Ti", 0.9575, 0.8906, 0.194], ["O", 0.1219, 0.1336, 0.5228], ["Ge", 0.8781, 0.4681, 0.8111], ["O", 0.0346, 0.0114, 0.0912], ["O", 0.8777, 0.4267, 0.6666], ["O", 0.3576, 0.7722, 0.5408], ["Ge", 0.4214, 0.6418, 0.5599], ["Ge", 0.457, 0.722, 0.8074], ["Ti", 0.626, 0.0439, 0.1178], ["O", 0.6385, 0.9648, 0.9704], ["O", 0.3073, 0.7065, 0.8432], ["O", 0.2845, 0.7691, 0.075], ["Ti", 0.7087, 0.6334, 0.8521], ["O", 0.2471, 0.1238, 0.7186], ["O", 0.6994, 0.6521, 0.2713], ["O", 0.1905, 0.598, 0.2138], ["Ge", 0.8132, 0.716, 0.6115], ["O", 0.3505, 0.2644, 0.1854], ["O", 0.9192, 0.619, 0.5756], ["O", 0.2097, 0.9351, 0.4588], ["Ti", 0.0864, 0.1172, 0.6714], ["O", 0.7762, 0.9526, 0.1296], ["Ge", 0.4361, 0.7785, 0.0732], ["O", 0.9337, 0.8281, 0.0447], ["O", 0.465, 0.8226, 0.9372], ["Ge", 0.2154, 0.7986, 0.5056], ["O", 0.9824, 0.2055, 0.0563], ["O", 0.7265, 0.3589, 0.2709], ["O", 0.4755, 0.0898, 0.0954], ["Ti", 0.9699, 0.3537, 0.0313], ["Ti", 0.4538, 0.9067, 0.2931], ["Ge", 0.1778, 0.54, 0.0824], ["Ge", 0.8513, 0.2912, 0.6197], ["O", 0.7805, 0.7518, 0.9295], ["O", 0.9075, 0.54, 0.3525], ["O", 0.8812, 0.8221, 0.6758], ["Ti", 0.0228, 0.1232, 0.2131], ["O", 0.5086, 0.8765, 0.1514], ["Ti", 0.4546, 0.5068, 0.1109], ["Ti", 0.5314, 0.9518, 0.8446], ["O", 0.5617, 0.6416, 0.8855], ["O", 0.0527, 0.7848, 0.8583], ["O", 0.7376, 0.482, 0.8575], ["O", 0.529, 0.2465, 0.3556], ["O", 0.0487, 0.9786, 0.6821], ["O", 0.3159, 0.4991, 0.0399], ["O", 0.7184, 0.2439, 0.6449], ["O", 0.6865, 0.1802, 0.1099], ["Ti", 0.4068, 0.3302, 0.3058], ["Ge", 0.3367, 0.198, 0.6271], ["O", 0.7485, 0.7513, 0.4861], ["O", 0.9671, 0.3721, 0.8797], ["O", 0.0841, 0.4572, 0.5079], ["O", 0.2691, 0.3279, 0.6283], ["O", 0.2221, 0.9165, 0.8957], ["O", 0.5395, 0.6229, 0.4712], ["O", 0.8644, 0.3443, 0.4768], ["Ge", 0.614, 0.1288, 0.382], ["Ti", 0.7907, 0.903, 0.9877], ["O", 0.5536, 0.8429, 0.3903], ["O", 0.953, 0.0162, 0.285], ["O", 0.8947, 0.7747, 0.271], ["O", 0.3576, 0.0337, 0.2915], ["O", 0.5972, 0.0308, 0.2772], ["O", 0.1663, 0.718, 0.3984], ["O", 0.7132, 0.6641, 0.7039], ["Ti", 0.2566, 0.0567, 0.8831], ["O", 0.8704, 0.009, 0.9119], ["O", 0.5893, 0.0748, 0.5153], ["Ti", 0.9917, 0.0808, 0.9637], ["O", 0.9577, 0.2078, 0.6732], ["Ti", 0.9444, 0.692, 0.9728], ["O", 0.1641, 0.1264, 0.2738], ["O", 0.4733, 0.2098, 0.6794], ["O", 0.3228, 0.5433, 0.524], ["O", 0.0874, 0.429, 0.0869], ["O", 0.4898, 0.6497, 0.1143], ["Ti", 0.6938, 0.3312, 0.1233], ["Ti", 0.2107, 0.7412, 0.2528], ["Ti", 0.2241, 0.0756, 0.4184], ["Ti", 0.6076, 0.1384, 0.6507], ["O", 0.411, 0.0431, 0.8571], ["Ge", 0.8255, 0.278, 0.3462], ["O", 0.3436, 0.1355, 0.4952], ["O", 0.3501, 0.8006, 0.2866], ["O", 0.131, 0.771, 0.6231], ["O", 0.898, 0.6147, 0.0949], ["O", 0.0935, 0.1092, 0.8544], ["O", 0.7588, 0.1613, 0.393], ["Ti", 0.3384, 0.12, 0.1556], ["O", 0.9484, 0.2501, 0.2721], ["Ti", 0.0287, 0.8364, 0.7143], ["O", 0.4578, 0.6224, 0.6983], ["O", 0.2847, 0.3477, 0.3972]]}, "run_times": ["r²SCAN and HSE06 on the channel's crystal in our DFT code (8 atoms): 85 s on 16 vCPUs (Intel Xeon).", "melt and quench of the insulator on the channel with PET-MAD, 10 runs (238 atoms): 1,126 to 1,318 s each on 16 vCPUs (AMD EPYC).", "r²SCAN relaxation of the stack in our DFT code, 10 runs (238 atoms): 188 to 605 s each on 16 vCPUs (AMD EPYC, Intel Xeon).", "melt, quench and vibrations of the glass with PET-MAD, on its energy's gradient, 6 runs (108 atoms): 3,731 to 4,130 s each on 4 vCPUs (AMD EPYC).", "r²SCAN relaxation of the glass in our DFT code, 6 runs (108 atoms): 197 to 462 s each on 16 vCPUs (AMD EPYC).", "levels of the glass in our DFT code, once with HSE06 and twice with dielectric-dependent PBE0, 6 runs (108 atoms): 349 to 421 s each on 16 vCPUs (AMD EPYC)."]}